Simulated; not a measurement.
{"formula": "La3Ni2RhSn3", "space_group": "P-62m", "property": "relaxed structure and formation energy", "method": {"name": "r²SCAN", "program": "dft", "known_error": "On alloys and other crystals with few anions or none in our tests, it missed measured formation enthalpies by 0.05 eV per atom and volumes by 1.5% on average. Its competing phases and elements may have used one too. Put on one zero, their energies agreed within 0.13 meV per atom in nine of ten, but about one magnetic run in fifty ended in another state."}, "notes": ["A learned potential took the relaxation's first steps, and DFT finished it. No distortion of lower symmetry was looked for, except any that an order of spins or orbitals brings, so the crystal may be unstable against one.", "The values with spin–orbit coupling rest on a further run, with no atom moved. All the others leave it out.", "The hull is built from a list of measured and predicted phases of these elements, in the same method. Most of those were relaxed by a learned potential and then loosely by DFT, which in a few left the potential's cell as it was.", "In our tests the cohesive energies of 22 transition metals missed by 0.4 eV per atom on average, and a compound carries its elements' errors in proportion.", "The states at the Fermi level are averaged over about 0.1 eV.", "The formation energy is relative to double hcp La, ferromagnetic fcc Ni, fcc Rh and grey Sn.", "Our list of phases has no other structure of this formula, so none was compared.", "r²SCAN puts grey tin, the reference for Sn, about 0.1 eV per atom too far below white tin, the metal (against the real difference in Mehl et al., arXiv:2010.07168). So a metal's formation energy can be about 0.1 eV too high for each Sn atom, as our fit to measured intermetallics also finds, with a wide scatter. That changes its energy above the hull only where elemental Sn is a competing phase."], "values": {"formation_energy_eV_per_atom": -0.737, "energy_above_hull_meV_per_atom": 13, "cohesive_energy_eV_per_atom": 4.77, "band_gap_eV": 0.0, "states_at_fermi_level_per_eV_per_atom": 0.37, "unenhanced_sommerfeld_coefficient_mJ_per_K2_per_mol_of_atoms": 0.88, "density_g_per_cm3": 8.14, "volume_Å3_per_atom": 22.5, "magnetic_order": "none", "formation_energy_with_spin_orbit_eV_per_atom": -0.738, "band_gap_with_spin_orbit_eV": 0.0, "states_at_fermi_level_with_spin_orbit_per_eV_per_atom": 0.38, "dimensions_of_bonding": 3, "is_polar": false, "nearest_neighbours_Å": {"Rh–Sn": 2.8, "Ni–Sn": 2.86, "La–Ni": 3.07}, "neighbours": {"La": "4 Ni at 3.07 Å, 1 Rh at 3.12 Å, 6 Sn (2 at 3.25 and 4 at 3.43 Å) and 4 La at 3.88 Å", "Ni": "3 Sn at 2.86 Å and 6 La at 3.07 Å", "Rh": "6 Sn at 2.80 Å and 3 La at 3.12 Å", "Sn": "2 Rh at 2.80 Å, 2 Ni at 2.86 Å, 2 Sn at 3.22 Å and 6 La (2 at 3.25 and 4 at 3.43 Å)"}, "lowest_mixture_of_other_formulas": [{"formula": "La3NiRh2Sn3", "space_group": "P-62m", "share_of_atoms": 0.5, "formation_energy_eV_per_atom": -0.849, "structure_is_from": "OQMD"}, {"formula": "La4Ni2Sn5", "space_group": "C2/m", "share_of_atoms": 0.319, "formation_energy_eV_per_atom": -0.776, "structure_is_by_analogy": true}, {"formula": "LaNi5", "space_group": "P6/mmm", "share_of_atoms": 0.13, "formation_energy_eV_per_atom": -0.235, "structure_is_from": "the Materials Project"}, {"formula": "La4Sn3", "space_group": "I-43d", "share_of_atoms": 0.051, "formation_energy_eV_per_atom": -0.931, "structure_is_by_analogy": true}], "energy_above_that_mixture_meV_per_atom": 13}, "structure": {"cell": {"a": 7.47, "c": 4.191}, "sites": [["La", "3f", 0.4181, 0, 0], ["Ni", "2d", "1/3", "2/3", 0.5], ["Rh", "1a", 0, 0, 0], ["Sn", "3g", 0.7514, 0, 0.5]], "relaxed_in": "r²SCAN", "before_relaxation": {"source": "a calculated one from the Open Quantum Materials Database", "space_group": "P-62m", "cell": {"a": 7.496, "c": 4.2}, "sites": [["La", "3f", 0.4179, 0, 0], ["Ni", "2d", "1/3", "2/3", 0.5], ["Rh", "1a", 0, 0, 0], ["Sn", "3g", 0.7504, 0, 0.5]]}}, "notes_on_the_results": {"notes": ["No lower state came from starting with parallel or opposed spins."]}, "run_times": {"relaxation_and_ground_state": ["The learned potential PET-OMat, first guess at the structure, which DFT may not use (9 atoms): 9 s on 4 vCPUs (AMD EPYC).", "r²SCAN single point, 9 runs (9 atoms): from 15 s (225 k-points, light settings) to 30 s (225 k-points, spin-polarised, light settings) on 4 vCPUs (AMD EPYC), summing to 3.5 min.", "r²SCAN single point, 3 runs (18 atoms, spin-polarised, light settings): from 21 s (5×5×5 k-mesh) to 36 s (162 k-points) on 16 vCPUs (AMD EPYC), summing to 82 s.", "r²SCAN relaxation (9 atoms, 225 k-points, 5 steps): 32 s on 4 vCPUs (AMD EPYC).", "r²SCAN single point with band energies (9 atoms, 270 k-points, bands at 120 k-points): 18 s on 16 vCPUs (AMD EPYC).", "r²SCAN single point with density of states (9 atoms, 112 k-points, 896-point k-mesh for the density of states): 18 s on 4 vCPUs (AMD EPYC).", "r²SCAN+SOC single point with density of states (9 atoms, 112 k-points, 896-point k-mesh for the density of states): 36 s on 16 vCPUs (AMD EPYC).", "Together these used 54 vCPU-minutes."]}}